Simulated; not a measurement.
{"formula": "Nb3Fe8Sn", "space_group": "P3m1", "property": "Mössbauer parameters", "of": {"nucleus": "119Sn"}, "method": {"name": "r²SCAN", "program": "dft", "known_error": "In our tests its isomer shifts missed 27 measured ones by 0.12 mm/s on average, and its splittings were typically a quarter off, and too large for tin(II)."}, "notes": ["The parameters are for atoms at rest. Velocities are for the γ ray of 23.87 keV. The splitting has the sign of eQVzz, for the excited level's tabulated quadrupole moment Q of −132 mb (Stone, IAEA, INDC(NDS)-0833, 2021).", "The hyperfine field rests on the calculated magnetic order, leaves out its orbital and dipolar parts, and isn't given as a value. At Sb in Pd₂MnSb it was 15% too large (Phys. Rev. C 13, OSTI 7362589).", "The isomer shift is against CaSnO₃ or SnO₂, from the density at the nucleus by a straight line that is fitted to the measured shifts of 27 sites. How well it ranks similar crystals hasn't been tested.", "Spin–orbit coupling is left out, which can move the gradients at and beside Sn. In our tests it moved some heavy elements' by next to nothing, and Bi's in Bi₂Se₃ by over half.", "The gradients are those of the magnetic state, whose order, uneven filling of the orbitals or slight distortion can give a site a gradient or an asymmetry that the structure's symmetry forbids.", "The remaining notes are on the crystal's structure and ground state.", "r²SCAN puts the magnetic metals Cr, Fe and Co too low in energy beside many of their compounds, so one that has been made can seem unstable, most of all where that element is among its competing phases.", "r²SCAN can give a metal moments that are too large, or that the real one lacks, and can choose the wrong order."], "caution": "The crystal's structure or ground state is in some doubt; see the notes after the results.", "structure": {"cell": {"a": 4.905, "c": 7.969}, "sites": [["Nb", "1a", 0, 0, 0], ["Nb", "1a", 0, 0, 0.3786], ["Nb", "1b", "1/3", "2/3", 0.4925], ["Fe", "1c", "2/3", "1/3", 0.4358], ["Fe", "1c", "2/3", "1/3", 0.9361], ["Fe", "3d", 0.4978, 0.5022, 0.1891], ["Fe", "3d", 0.8348, 0.1652, 0.6827], ["Sn", "1b", "1/3", "2/3", 0.8737]], "relaxed_in": "r²SCAN", "starting_structure": "a calculated one, made by putting other elements into a structure from the Materials Project or the Crystallography Open Database and relaxing it with the learned potential PET-OMat"}, "values": {"sites": {"Sn": {"isomer_shift_mm_per_s": 1.29, "quadrupole_splitting_mm_per_s": -0.07, "Vzz_1e21_V_per_m2": 0.83, "asymmetry": 0, "Vzz_axis": "along c (towards a neighbouring Nb)", "contact_hyperfine_field_T": null}}}, "ground_state": {"method": "r²SCAN", "program": "dft", "energy_above_hull_meV_per_atom": 53, "magnetic_order": "ferrimagnetic", "kind_of_order_is_decided_in_this_method": false}, "notes_on_the_results": {"notes": ["At Sn the calculation gives a contact hyperfine field of +50.1 T, counted as positive along the crystal's net spin moment.", "By Löwdin's projections, Sn's valence shell holds 1.37 s and 3.29 p electrons, of which the p orbital along the axis of Vzz holds 1.09 electrons, and the two across it 1.10 each on average. These counts move charge from anions to cations, so they compare only between sites with like neighbours, and to about 0.03 electron. In our tests an imbalance of under 0.2 electron followed the gradient poorly. In a few test crystals an s electron was worth about +3.6 mm/s of shift, and a p electron −0.4.", "The remaining notes are on the crystal's structure and ground state.", "The magnetic order is undecided, since the lowest states are too close to rank with confidence."]}, "run_times": {"this_property": ["r²SCAN single point with electric field gradients, 2 runs (12 atoms, spin-polarised): 63 s (700 k-points) and 1.7 min (1,352 k-points) on 16 vCPUs (AMD EPYC).", "r²SCAN single point (12 atoms, 800 k-points, spin-polarised): 82 s on 16 vCPUs (AMD EPYC).", "Together these used 66 vCPU-minutes."]}}